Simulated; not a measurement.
{"formula": "SnTaV2O8", "space_group": "Cmmm", "property": "magnetic moments under pressure", "method": {"name": "r²SCAN+U (U = 1 eV on V), from cells of slightly less and more volume with the shape and atoms relaxed, at 0 K", "program": "dft", "known_error": "In our tests of r²SCAN on three strongly magnetic metals, the net moment's fall with pressure was within 12% of the measured one in two of them, but three times too small in YFe₂, and in 29 crystals whose d ln m/d ln V was 1 or more, another meta-GGA found no magnetic order in half, and typically differed by a factor of two in the rest."}, "notes": ["The values leave out spin–orbit coupling.", "The remaining notes are on the crystal's structure and ground state.", "r²SCAN+U can choose the wrong magnetic order, or give one to a crystal that really has none."], "caution": "The crystal's structure or ground state is in some doubt; see the notes after the results.", "structure": {"cell": {"a": 6.481, "b": 6.553, "c": 6.221}, "sites": [["Sn", "2a", 0, 0, 0], ["Ta", "2d", 0, 0, 0.5], ["V", "4l", 0, 0.5, 0.2495], ["O", "4g", 0.3128, 0, 0], ["O", "4h", 0.3048, 0, 0.5], ["O", "8n", 0, 0.2011, 0.2598]], "relaxed_in": "r²SCAN+U (U = 1 eV on V)", "starting_structure": "a calculated one from the Alexandria database"}, "values": {"log_moment_slope_with_log_volume": 0.56, "hydrostatic_bulk_modulus_GPa": 232}, "ground_state": {"method": "r²SCAN+U", "program": "dft", "energy_above_hull_meV_per_atom": 49, "magnetic_order": "ferromagnetic"}, "notes_on_the_results": {"notes": ["With 2% less and more volume (steps of 0.02 in ln V), and the shape and atoms relaxed, in the same magnetic order, the pressure changes by +4.87 and −4.42 GPa, which is a bulk modulus of 232 GPa. Each 1% of volume changes a by 0.38%, b by 0.42% and c by 0.21%.", "The integral of the spin density's size, which is 0.30 μB per atom, changes by −1.08% when squeezed and by +1.17% when stretched, so d ln m/d ln V is 0.56. The net moment doesn't change.", "The remaining notes are on the crystal's structure and ground state.", "The crystal comes out as a metal with its U, which suits insulators: a U favours moments, and an order of charges or orbitals that would open a gap can be missed."]}, "run_times": {"this_property": ["r²SCAN+U relaxation in a fixed cell, 6 runs (12 atoms, 640 k-points, spin-polarised): from 24 s (2 steps) to 59 s (5 steps) on 16 vCPUs (Intel Xeon), summing to 4.2 min."]}}